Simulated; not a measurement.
{"step": "CF2CCHC(CF2)OH* → CF2CCHC(CF2)O* + H*", "face": "θ-CuAl₂(001)", "about": "Part of a network of reactions for the thermal atomic layer deposition of CuAl2 on itself. The slab was cut from the crystal at rev-vdW-DF2's lattice (a = 6.044, c = 4.870 Å), and is 7.1 Å thick, with its lowest 55% of atoms held and Al outermost. In rev-vdW-DF2 it had the lowest surface energy of 29 endings of 9 low-index faces that aren't polar, each in its smallest cell, at chemical potentials midway between those of the film's equilibria with its two neighbouring solids. In rev-vdW-DF2's tests of this slab with Cl, CO and an adatom, a finer k-mesh than the energies' moved an energy of adsorption by up to 0.07 eV (5.8%), a wider cell (where the site was the same) by 0.02 eV (1.8%), and more held layers by 0.10 eV (8.0%), where the percentages are of those energies' mean size. The film is taken to be this form of the crystal, though it may grow in another, or be amorphous.", "method": "Plane-wave PAW DFT in our DFT code. rev-vdW-DF2 made the structures and vibrations, from starts that learned potentials proposed, and r²SCAN+rVV10, optB88-vdW and RPBE are single points on those structures. optB88-vdW is close kin to rev-vdW-DF2, so their agreement shows little, and RPBE has no dispersion, so it binds large fragments too weakly. A star marks what is adsorbed. Each fragment is alone in its cell on a clean face, where a film that grows is crowded and rough. Energies are electronic, with no zero-point energy unless they say so. The slab is Al80Cu30, with its lowest 60 atoms held, in a cell of 1.83 nm² by 25 Å, with a dipole correction. Its k-mesh is 2×2 shifted for structures and 3×3 for energies, which are extrapolated from a Gaussian smearing of 0.2 eV. Each energy had a search for lower electronic states. rev-vdW-DF2's also tested for a magnet, and the other methods have spin only where it found one. Wavenumbers are with the slab held still, so by the reduced mass the stretch of a bond to one of its atoms is too low, by up to about half where that atom is much the lighter. Reactants and products are each at their lowest found, and apart, from runs that aren't among those timed here. Free molecules and solids were relaxed in rev-vdW-DF2 too, in cells and meshes of their own, and each method has one cutoff for them and the slab. Atoms count as bonded within 1.22 times the sum of their covalent radii plus 0.1 Å, and hollows of different stacking aren't told apart.", "search": "The learned potential PET-MAD began 54 scans and 120 guesses with the bonds half made, and refined the lowest, which it also tried at 72 other places. Another learned potential climbed from 32 copies of the lowest tops. DFT tried 4 of the lowest paths, and a lower one may exist. Moves between sites and conformers are taken to be faster than the step. One calculator jumped between all these structures, which is the likely cause of any warning on its trajectory's energy. This is a second and harder search, whose top is given in place of the first one's.", "known_errors": ["Against 15 barriers of small molecules on Ru, Rh, Ir and NiAl, derived from measurements (three are those of functionals that match molecular beams, one of them RPBE), the mean absolute error was 0.41 eV (46% of the mean size) in rev-vdW-DF2, 0.50 (55%) in r²SCAN+rVV10, 0.35 (39%) in optB88-vdW and 0.16 (18%) in RPBE. On average rev-vdW-DF2 put the 7 from the gas 0.56 eV (77%) too low, the 5 splittings on the surface 0.29 eV (31%) too low and the 3 recombinations 0.28 eV (22%) too high. In rev-vdW-DF2, 29 differences between them of over 0.2 eV (0.87 on average) were 58% off, and 86% had the right sign. So rev-vdW-DF2 missed our pass mark (0.2 eV and 25%, with differences under 50% off and 85% right in sign). RPBE met it. Trends between faces are barely tested. No measured case had a halogen, a precursor or a large ligand, or was on Mo or a silicide.", "A random 162 steps were searched again on PET-MAD alone, about three times as hard and from another seed. In rev-vdW-DF2 its top was over 0.1 eV lower (about 14% of a typical barrier) in 24, and that much higher in 11. Only 10 of the lower ones were converged saddles that lead to the products, and those were at most 0.5 eV lower.", "As a test of the program alone, VASP made r²SCAN+rVV10 single points on the same structures for 1099 steps of smaller fragments without spin. Its barriers differed from our DFT code's by a mean 0.004 eV (0.6% of their mean size), and by at most 0.03."], "outcome": "The top is a saddle that was converged on DFT's forces, with a negative curvature along its mode. DFT relaxations from its two sides gave the structures before and after it. Those could stop at 0.05 eV/Å, so either may be a shelf and no true minimum.", "top_above_the_reactants_eV": {"rev-vdW-DF2": 0.79, "r²SCAN+rVV10": 0.87, "optB88-vdW": 0.77, "RPBE": 0.87, "range": "0.10 eV, 12% of their mean size (0.10 eV without RPBE)"}, "top_above_the_free_molecule_eV": {"rev-vdW-DF2": -2.48, "r²SCAN+rVV10": -2.53, "optB88-vdW": -2.7, "RPBE": -1.05, "range": "1.65 eV, 75% of their mean size (0.22 eV without RPBE)", "signs": "agree"}, "reaction_energy_eV": {"rev-vdW-DF2": -0.78, "r²SCAN+rVV10": -0.68, "optB88-vdW": -0.91, "RPBE": -0.73, "range": "0.23 eV, 30% of their mean size (0.23 eV without RPBE)", "signs": "agree"}, "rates": {"about": "By transition-state theory, at kT/h over the highest in free energy of the top and the two sides, with no tunnelling, diffusion or count of equivalent paths. Where two fragments meet, a constant is per site, and is to be multiplied by both coverages. The adsorbate's atoms vibrate harmonically on a rigid slab, with imaginary modes and those under 50 cm⁻¹ raised to that, which understates the entropy of what is loosely bound.", "°C": [200, 300, 400], "forward": {"rev-vdW-DF2_zero_point_change_to_the_top_eV": -0.21, "rev-vdW-DF2_prefactor_over_the_top_at_300_°C_per_s": "7.3e+12", "log10_rate_constant_per_s": {"rev-vdW-DF2": [6.6, 7.8, 8.6], "r²SCAN+rVV10": [5.8, 7.1, 8.0], "optB88-vdW": [6.8, 7.9, 8.7], "RPBE": [5.8, 7.1, 8.0], "range": [1.0, 0.8, 0.7], "range_without_RPBE": [1.0, 0.8, 0.7]}}, "backward": {"rev-vdW-DF2_zero_point_change_to_the_top_eV": -0.06, "rev-vdW-DF2_prefactor_over_the_top_at_300_°C_per_s": "7.0e+12", "log10_rate_constant_per_s": {"rev-vdW-DF2": [-3.2, -0.4, 1.6], "r²SCAN+rVV10": [-3.0, -0.2, 1.8], "optB88-vdW": [-4.5, -1.4, 0.7], "RPBE": [-3.5, -0.6, 1.4], "range": [1.5, 1.2, 1.1], "range_without_RPBE": [1.5, 1.2, 1.1]}}, "from_the_gas": {"about": "Of an ideal gas that is trapped at every collision, and then either leaves or takes this step, on 15 sites a nm².", "collisions_per_site_and_s_at_10_Pa": [6500.0, 5900.0, 5500.0], "log10_chance_per_collision": {"rev-vdW-DF2": [0.0, 0.0, 0.0], "r²SCAN+rVV10": [0.0, 0.0, 0.0], "optB88-vdW": [0.0, 0.0, 0.0], "RPBE": [0.0, 0.0, 0.0], "range": [0.0, 0.0, 0.0], "range_without_RPBE": [0.0, 0.0, 0.0]}}}, "in_rev-vdW-DF2": {"apart": {"CF2CCHC(CF2)OH*": "C to 1 Al (×3); C to 2 Al", "H*": "H to 1 Al", "CF2CCHC(CF2)O*": "O to 2 Al; C to 1 Al (×3); C to 2 Al"}, "along_the_path": {"before": {"eV_against_the_top_on_the_structures_mesh": -0.56, "parting_O1–H2_Å": 0.98, "bonded": "C to 1 Al (×3); C to 2 Al"}, "top": {"eV_against_the_top_on_the_structures_mesh": 0.0, "parting_O1–H2_Å": 1.33, "bonded": "O to 1 Al; H to 1 Al; C to 1 Al (×3); C to 2 Al"}, "after": {"eV_against_the_top_on_the_structures_mesh": -1.57, "parting_O1–H2_Å": 2.33, "bonded": "O to 2 Al; H to 2 Al; C to 1 Al (×3); C to 2 Al"}}, "at_the_top": {"bonds_to_the_slab_Å": {"O1–Al(s)": [2.01], "H2–Al(s)": [1.82], "C4–Al(s)": [2.32], "C6–Al(s)": [1.96, 2.04], "C7–Al(s)": [2.11], "C10–Al(s)": [2.21]}, "own_bonds_Å": {"O1–C3": 1.34, "C3–C4": 1.41, "C4–C6": 1.52, "C6–C7": 1.51, "C7–F8": 1.42, "C7–F9": 1.41, "C3–C10": 1.5, "C10–F11": 1.39, "C10–F12": 1.38}, "bader_charge_e": -3.72, "bader_charges_e": {"O1": -1.17, "C3": 0.56, "C4": -0.33, "C6": -1.2, "C7": 0.45, "F8": -0.64, "F9": -0.64, "C10": 0.64, "F11": -0.64, "F12": -0.63}, "work_function_eV": {"clean": 4.06, "with_it": 4.8}, "largest_move_of_a_slab_atom_Å": 0.77, "wavenumbers_cm-1": "1266i 58 65 120 149 163 175 179 184 211 277 293 328 365 383 458 498 522 546 653 681 687 763 776 838 849 855 926 946 990 1029 1052 1150 1290 1371 3007", "structure_Å": "O1 0.00 0.00 1.91; H2 -1.10 0.57 1.42; C3 1.11 0.65 2.28; C4 2.31 -0.05 2.05; H5 3.20 0.26 2.62; C6 2.17 -1.40 1.39; C7 1.76 -2.70 2.05; F8 2.82 -3.24 2.82; F9 0.73 -2.52 2.99; C10 0.98 2.13 2.51; F11 2.08 2.59 3.21; F12 -0.14 2.42 3.26; Al(s) 0.54 -0.96 0.23; Al(s) -1.71 1.41 -0.07; Al(s) 2.86 1.17 0.16; Al(s) 3.52 -1.91 0.06; Al(s) 1.19 -3.96 0.47; Al(s) 0.79 3.14 0.55"}}, "notes": ["Whatever has over nine atoms other than H is in a wider cell than the rest. Each energy is taken against its own cell's clean slab.", "No barrier was sought between the gas and its adsorbed state."], "notes_on_the_results": {"doubts": ["The top moves an atom of the slab by 0.77 Å, so it doesn't simply lie on the face as that was cut."]}, "run_times": ["a search for a fragment's poses with the learned potential PET-MAD (122 atoms): 3,881 s on 16 vCPUs (Intel Xeon).", "a search for a step's saddles with the learned potential PET-MAD (122 atoms): 3,523 s on 16 vCPUs (AMD EPYC).", "rev-vdW-DF2 search for a saddle and its ends in our DFT code, with the learned potential PET-MAD choosing the steps, 2 runs (122 atoms): 726 to 969 s each on 16 vCPUs (AMD EPYC, Intel Xeon).", "rev-vdW-DF2 relaxation of a slab in our DFT code (110 atoms): 31 s on 16 vCPUs (AMD EPYC).", "rev-vdW-DF2 single point on a slab in our DFT code, with a search for lower electronic states, 3 runs (110 to 122 atoms): 31 to 381 s each on 16 vCPUs (AMD EPYC, Intel Xeon).", "r²SCAN+rVV10 single point on a slab in our DFT code, with a search for lower electronic states, 2 runs (110 to 122 atoms): 165 to 466 s each on 16 vCPUs (AMD EPYC, Intel Xeon).", "optB88-vdW single point on a slab in our DFT code, with a search for lower electronic states, 2 runs (110 to 122 atoms): 66 to 135 s each on 16 vCPUs (AMD EPYC, Intel Xeon).", "RPBE single point on a slab in our DFT code, with a search for lower electronic states, 2 runs (110 to 122 atoms): 41 to 168 s each on 16 vCPUs (AMD EPYC, Intel Xeon).", "searches for saddles and their ends with a learned potential, and not DFT (122 atoms): 27 s on one shared H100.", "rev-vdW-DF2 force constants of an adsorbate by finite differences in our DFT code, 2 runs (122 atoms): 720 to 2,473 s each on 16 vCPUs (AMD EPYC, Intel Xeon)."]}